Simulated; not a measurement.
{"formula": "HfMoSn4", "space_group": "I4/mcm", "property": "optical response and colour of a metal", "method": {"name": "r²SCAN", "program": "dft", "known_error": "In our tests on 21 metals, its reflectance near 633 nm missed the measured one by 4 percentage points in the median, but by 19 to 28 in copper, TiN and AuAl₂, and in an earlier test by 38 in VN."}, "notes": ["The spectrum is that of independent particles, without local fields or spin–orbit coupling. The free electrons' damping isn't calculated, but taken as 0.1 eV. The transitions between bands are smeared by 0.1 eV, and their lifetimes, which would smooth peaks and dips, are left out.", "A reflectance is a flat surface's at normal incidence, and the colour is that of its mirror reflection in daylight. They and ε are means over polarisations. The film is free-standing and has that mean ε, and the sunlight is AM1.5G. The sphere is far smaller than the wavelength, and a value for a range is a mean over photon energy.", "The lowest plasmon is taken as the first energy at which ε₁ rises through zero with an ε₂ under 2, or under 5 if that zero is sharp. The strongest peak of energy loss can lie far higher. Over 8 eV ε₁ often grazes zero, so the plasmon can be many eV wide, and another zero could have counted. Its energy hasn't been tested against measurement.", "The remaining notes are on the crystal's structure and ground state.", "r²SCAN puts grey tin, the reference for Sn, about 0.1 eV per atom too far below white tin, the metal (against the real difference in Mehl et al., arXiv:2010.07168). So a metal's formation energy can be about 0.1 eV too high for each Sn atom, as our fit to measured intermetallics also finds, with a wide scatter. That changes its energy above the hull only where elemental Sn is a competing phase."], "values": {"unscreened_plasma_energy_of_free_electrons_eV": 2.65, "polarisation_of_plasmon_and_onset": "none, as they are those of the mean ε", "lowest_plasmon_eV": 15.42, "interband_onset_eV": null, "reflectance_percent": {"450 nm": 55, "550 nm": 54, "633 nm": 55, "650 nm": 56}, "permittivity_at_633_nm": {"ε1": 3.1, "ε2": 26}, "interband_ε2": {"0.5 eV": 28, "0.75 eV": 24, "1 eV": 29, "1.25 eV": 45, "1.5 eV": 39, "2 eV": 25, "3 eV": 18, "5 eV": 13}, "colour_CIELAB": {"L*": 79, "a*": 1, "b*": 0, "C*": 1}, "sunlight_absorbed_by_an_opaque_piece_percent": 44, "daylight_through_a_10_nm_film_percent": 18, "width_of_hyperbolic_range_eV": 0.0, "absorption_of_a_small_sphere_in_water_um2_per_um3": {"400 to 700 nm": 11, "700 to 1350 nm": 2.9}, "mean_interband_ε2_from_800_to_2500_nm": 32}, "structure": {"cell": {"a": 6.901, "c": 11.418}, "sites": [["Hf", "4c", 0, 0, 0], ["Mo", "4a", 0, 0, 0.25], ["Sn", "16l", 0.1525, 0.6525, 0.1381]], "relaxed_in": "r²SCAN", "starting_structure": "a calculated one from the Alexandria database"}, "ground_state": {"method": "r²SCAN", "program": "dft", "energy_above_hull_meV_per_atom": 27, "magnetic_order": "none"}, "notes_on_the_results": {"notes": ["The free electrons' plasma energy is 2.65 eV (2.6 across c and 2.7 along c). The mean ε₁ first rises through zero at 0.34 eV, but with an ε₂ of 41 that is too damped to count as a plasmon. The lowest zero that is sharp, or has little loss, is the plasmon at 15.42 eV.", "Up to 8 eV, the mean ε₂ of the transitions between bands has a local peak of 44 at 1.3 eV. It is already over 1 at 0.3 eV, the lowest energy that is looked at, so no onset is given. A clear window, in which it stays under 1 just above the plasmon, is looked for only where the plasmon lies under 5 eV.", "At 633 nm, by axis, ε is 5.8 + 21i across c and −2.1 + 37i along c. Depending on the polarisation, it reflects 50% across c and 64% along c, a contrast of 14 points.", "The absorption of a small sphere of it in water has no strong, clear peak between 0.5 and 5 eV, but rises to 39 μm² per μm³ by 5 eV. The sphere's plasmon needs ε₁ near −3.5 and a small ε₂.", "From 2.57 eV to 3.83 eV, ε₁ is negative for one polarisation and positive for another, and that is the widest of several such stretches. But to count as hyperbolic it has to be larger in size than ε₂ in both, and no such range is 0.05 eV wide. Within that stretch it comes nearest at 3.08 eV, where ε is 3.8 + 16i across c and −4.7 + 19i along c."]}, "run_times": {"this_property": ["r²SCAN single point with independent-particle optics (12 atoms, 245 k-points, 194 bands, k·p interpolation between the k-points): 3.8 min on 4 vCPUs (Intel Xeon)."]}}